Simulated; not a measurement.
{"formula": "V2IrC", "space_group": "P6_3/mmc", "property": "Mössbauer parameters", "of": {"nucleus": "193Ir"}, "method": {"name": "r²SCAN", "program": "dft", "known_error": "These runs use's own PAW data, which differ from the ground state's."}, "notes": ["Spin–orbit coupling is left out, which can move the gradients at and beside Ir. In our tests it moved some heavy elements' by next to nothing, and Bi's in Bi₂Se₃ by over half."], "structure": {"cell": {"a": 2.842, "c": 13.015}, "sites": [["V", "4f", "1/3", "2/3", 0.5873], ["Ir", "2c", "1/3", "2/3", 0.25], ["C", "2a", 0, 0, 0]], "relaxed_in": "r²SCAN", "starting_structure": "a calculated one, made by putting other elements into a structure from the Materials Project or the Crystallography Open Database and relaxing it with the learned potential PET-OMat"}, "values": {"sites": {"Ir": {"isomer_shift_mm_per_s": 0.6, "quadrupole_splitting_mm_per_s": -2.2, "Vzz_1e21_V_per_m2": -14.3, "asymmetry": 0, "Vzz_axis": "along c"}}}, "ground_state": {"method": "r²SCAN", "program": "dft", "energy_above_hull_meV_per_atom": 10, "magnetic_order": "none"}, "notes_on_the_results": {"notes": ["The parameters are for atoms at rest. Velocities are for the γ ray of 73 keV. The splitting has the sign of eQVzz, for the ground level's tabulated quadrupole moment Q of +751 mb (Stone, IAEA, INDC(NDS)-0833, 2021).", "By Löwdin's projections in the DFT code, Ir's d orbitals hold 7.89 electrons, and dxy + dx²−y² − (dxz + dyz)/2 − dz² is −0.10, with z along the axis of Vzz. These counts move charge from anions to cations, so they compare only between sites with like neighbours, and to about 0.03 electron. A positive imbalance makes Vzz more positive, but uneven p orbitals, which aren't counted, often outweigh it.", "The isomer shift is against Ir metal, from the density at the nucleus by a straight line that is fitted to the measured shifts of 7 sites. So few sites make the known error itself unsure, and five of them are complex ions, which we calculated in salts of our own choice."]}, "run_times": {"this_property": ["r²SCAN single point with electric field gradients (8 atoms, 5,887 k-points): 66 s on 4 vCPUs (Intel Xeon).", "r²SCAN single point with electric field gradients on a coarser k-mesh as a check (8 atoms, 2,420 k-points): 74 s on 4 vCPUs (Intel Xeon).", "r²SCAN single point (8 atoms, 1,156 k-points): 15 s on 4 vCPUs (AMD EPYC).", "Together these used 10 vCPU-minutes."]}}